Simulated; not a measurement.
{"property": "capture of carriers at a defect's level", "host": "Hf₀.₅Zr₀.₅O₂ in hafnia's polar orthorhombic form, with Hf and Zr in alternate (001) planes", "formula": "HfZrO4", "space_group": "Pc", "defect": "C on a site of O next to La on a site of Zr", "symbol": "C_O–La_Zr", "level": "(-1/-2)", "method": "Every value is calculated by DFT, and not measured, in our plane-wave PAW DFT code. Each is under its method's name: the screened hybrid HSE06; DD-r²SCAN, which is r²SCAN with a share of 1/ε∞ = 0.205 of unscreened exact exchange; the middle-range hybrid HISS; or plain r²SCAN, whose gap is too narrow. The cell has 144 sites, on r²SCAN's lattice, with one mean-value k-point and smooth cutoffs centred on 510 eV (HSE06 and HISS) and 540 eV (DD-r²SCAN and r²SCAN). Each charge's start came from a search of many sites, shapes and spins in r²SCAN and HSE06, on an earlier build. HSE06 relaxed those starts. To find two states that a downhill path joins, one charge's structure is then given the other charge and relaxed. Each method relaxed both states at those spins, and followed each along the line through the minima, with closed shells kept unpolarised. Lower electronic states were searched for at both minima's structures, and not at the other points. The points take a looser SCF tolerance than the default, which moved a test's energy by under 0.2 meV. Where the carrier leaves its orbital on the defect, the difference of the two curves is extended as a straight line. Levels have Kumagai and Oba's correction (Phys. Rev. B 89, 195205), and count from that method's own band edges. The ions beyond the cell are added, as a second vibration that a point charge displaces, to the relaxation energies, Huang–Rhys factors, light, barriers and cross-sections. Cross-sections follow Alkauskas, Yan and Van de Walle (Phys. Rev. B 90, 075202), on each method's anharmonic curves. All take HSE06's electron–phonon coupling with the bands within 26 meV of the edge, uncorrected for the cell's charge, and a point charge's Sommerfeld factor at HSE06's harmonic mean mass. That analysis is by our own code. There is no spin–orbit coupling, dispersion term, vibrational entropy or narrowing of the gap by vibrations.", "lab_check": {"result": "This kind missed most of the marks that were set before it was compared with measurements. Only its levels passed. The figures are HSE06's, mostly for Si, Ge and GaN, and no gate oxide or silicon nitride was checked.", "levels": "Passed in HSE06 and DD-r²SCAN, and missed in the other two. 55 of 57 were found, and missed by 0.13 eV on average (10% of the gap), and by up to 0.67. DD-r²SCAN's missed by 0.13, HISS's by 0.18 and r²SCAN's by 0.28. Differences within a host missed by 0.14 eV, which is 90% of their mean size, though those over 0.2 eV had the right sign in 93% of pairs. The only three in oxides (Ga₂O₃ and ZnO) were all about 0.4 eV too shallow (34 to 71% of their depth). HSE06's gaps of GaN and AlN are 8% too narrow, and the other hybrids' 5 to 16% too wide. Oxides' gaps may be further off.", "relaxation_energies": "Missed. 20 were too large by 0.17 eV on average (53% of the measured mean), as an offset and not a factor, and the other hybrids' were larger still. In GaN about 0.07 eV of that comes from how the measured ones are defined. Changes within a host were good to 28%, and those over 0.1 eV had the right sign in 96% of pairs. Ten phonon energies were 37% too low, largely as they leave out the ions beyond the cell.", "light": "Missed. All 16 energies were too low, by 0.45 eV on average (17%; DD-r²SCAN's missed by 12% and HISS's by 11%) and by up to 1.3 in ZnO, though changes over 0.2 eV within a host all had the right sign. Ten widths in GaN were within 11% on average, but their order was unreliable.", "cross_sections": "Missed badly. 30 of 44 got a value. The 16 that release under three times their relaxation energy were off by a median factor of 10, and by up to 10⁵. The other 14 were off by a median factor of about 6,000, and by up to 10¹⁰ or more, nearly all too low, as were all 7 at attractive centres.", "barriers": "Missed. The cross-sections' own had a value for only 11, which missed by 0.02 eV on average, or as much as their size. Of the 16 classical barriers on the curves, 8 were under 0.1 eV, and the rest were 0.12 to 2.3 eV. So a high barrier or a small cross-section here doesn't show that the real capture is slow."}, "known_error": "A random sample, of 69 levels of 25 defects, was repeated in HSE06 in a cell about twice as large, at one k-point. In gaps over 2 eV the levels moved by 0.3% of the gap on average, the relaxation energies by 1.5% of their mean and the barriers by 5% of theirs. In narrower gaps those were 1.3%, 7% and 27%, the last mostly in a few cases. Cross-sections typically moved under twofold, but at worst by over 10⁵ (in Ge). By the later, fuller set of those repeats, about one in nine distances between the minima, and one in seven Huang–Rhys factors, moved by 10% or more. Searching 26 crossings in all coordinates changed their barriers by about 20% of their mean, and lowered 5 by over 0.1 eV. In a small cell, VASP's HSE06 repeated 172 sums of the two relaxation energies to 0.3% of their mean in the wider gaps, and to 0.5% in the narrower. In one more it ended in another electronic state, and was 55% higher. A barrier that rests on an extended curve is rough. Searching 61 defects again, with three times the random moves, found a lower state at 7 of their 183 stable charges (4%).", "definitions": "Q is the mass-weighted distance along the straight line from the higher charge's minimum (x = 0) to the lower's (x = 1). A charge's relaxation energy is its energy at the other's structure above its own minimum. Its phonon energy is from the cell's curvature along Q about that minimum, and its Huang–Rhys factor counts the phonons in its relaxation. A barrier on the curves is the least classical energy at which the two states meet, with the carrier at its band's edge. Tunnelling or a crossing off the line can make a real activation energy far lower, and a repulsive centre's field adds to it. Marcus's is (released − λ)²/4λ, for the mean relaxation energy λ, where the two are within twofold. A capture is inverted if it releases more than the final charge's relaxation energy. Light's energies are vertical ones, between the level and that band's edge. They're given where they lie in the gap and both charges keep the carrier on the defect, and don't show that it glows. A width is at half height, for a Gaussian. It takes one vibration along the line for all those in the cell, and so is narrower than they would give wherever soft and stiff ones both take part. A cross-section is for direct capture by many phonons alone, into one final structure, and is the coefficient over √(3kT/m), with the density-of-states mass. It leaves out capture through excited or hydrogen-like states, other vibrations, Auger capture and light, so a real one can be far larger. The carrier is taken to be in its band, though many oxides trap holes by themselves. A host's atom between the sites, with an empty site beside it, has sometimes just swung aside by about 1 Å, with its bonds whole. A small v is a vacancy.", "notes_with_values_in_HSE06_unless_they_name_another_method": ["In this host HSE06 traps a hole with no defect, about 0.35 eV from its band's edge. So a defect binds one only by as much as its level is deeper than that.", "Some of these results are doubtful; see the notes after them."], "band_gap_eV": {"HSE06": 5.62, "DD-r²SCAN": 6.33, "HISS": 6.49, "r²SCAN": 4.47}, "level_above_valence_band_eV": {"HSE06": 2.97, "DD-r²SCAN": 3.14, "HISS": 3.45, "r²SCAN": 2.05}, "distance_between_the_minima_u½Å": {"HSE06": 4.87, "DD-r²SCAN": 4.81, "HISS": 4.87, "r²SCAN": 4.72}, "longest_move_of_an_atom_Å": {"HSE06": 0.69, "DD-r²SCAN": 0.68, "HISS": 0.69, "r²SCAN": 0.66}, "part_of_each_relaxation_energy_from_ions_beyond_the_cell_eV": 0.29, "states": [{"charge": -1, "net_spin_μB": 0, "structure_in_HSE06": "One C lies 0.63 Å from a 4-fold site of O, with 1 O at 1.62 Å, 1 Zr at 2.11 Å, 2 Hf at 2.27 to 2.30 Å and 1 La at 2.83 Å. One La lies on a 7-fold site of Zr, with 7 O at 2.25 to 3.01 Å and 1 C at 2.83 Å. Those two atoms are 2.83 Å apart.", "relaxation_energy_eV": {"HSE06": 1.19, "DD-r²SCAN": 1.12, "HISS": 1.16, "r²SCAN": 0.95}, "phonon_energy_meV": {"HSE06": 47, "DD-r²SCAN": 43, "HISS": 47, "r²SCAN": 39}, "Huang_Rhys_factor": {"HSE06": 23.0, "DD-r²SCAN": 23.0, "HISS": 22.0, "r²SCAN": 20.0}}, {"charge": -2, "net_spin_μB": 1, "structure_in_HSE06": "One C lies on a 4-fold site of O, with 1 Zr at 2.14 Å, 2 Hf at 2.19 to 2.22 Å, 1 La at 2.39 Å and 5 O at 2.54 to 2.77 Å. One La lies on a 7-fold site of Zr, with 7 O at 2.25 to 2.99 Å and 1 C at 2.39 Å. Those two atoms are 2.39 Å apart.", "relaxation_is_a_rough_one_from_an_extended_curve_in": "HSE06, DD-r²SCAN, HISS and r²SCAN", "relaxation_energy_eV": {"HSE06": 3.34, "DD-r²SCAN": 3.54, "HISS": 3.76, "r²SCAN": 3.11}, "phonon_energy_meV": {"HSE06": 35, "DD-r²SCAN": 36, "HISS": 37, "r²SCAN": 34}, "Huang_Rhys_factor": {"HSE06": 91.0, "DD-r²SCAN": 95.0, "HISS": 98.0, "r²SCAN": 85.0}}], "electron_capture": {"reaction": "C_O–La_Zr(-1) + e⁻ → C_O–La_Zr(-2)", "centre": "repulsive", "energy_released_eV": {"HSE06": 2.65, "DD-r²SCAN": 3.19, "HISS": 3.04, "r²SCAN": 2.41}, "barrier_rests_on_an_extended_curve_in": "HSE06, DD-r²SCAN, HISS and r²SCAN", "barrier_on_the_curves_eV": {"HSE06": 0.06, "DD-r²SCAN": 0.01, "HISS": 0.05, "r²SCAN": 0.05}, "absorbed_light_that_frees_the_carrier_eV": {"HSE06": 3.83, "DD-r²SCAN": 4.31, "HISS": 4.21, "r²SCAN": 3.36}, "direct_multiphonon_cross_section_at_300_K_cm²": {"HSE06": 9.6e-18, "DD-r²SCAN": 3.8e-17, "HISS": 1.1e-17, "r²SCAN": 1e-17}, "its_range_among_the_hybrids_in_decades": 0.6, "in_HSE06": {"coupling_eV_per_u½Å": 0.0096, "coupling_taken_at": "C_O–La_Zr(-2)", "Sommerfeld_factor_at_300_K": 0.015, "coefficient_at_300_K_cm³_per_s": 8.4e-11, "cross_section_cm²": {"150 K": 1.6e-18, "450 K": 2.2e-17}, "its_activation_energy_near_300_K_eV": 0.06}}, "hole_capture": {"reaction": "C_O–La_Zr(-2) + h⁺ → C_O–La_Zr(-1)", "centre": "attractive", "energy_released_eV": {"HSE06": 2.97, "DD-r²SCAN": 3.14, "HISS": 3.45, "r²SCAN": 2.05}, "barrier_on_the_curves_eV": {"HSE06": "not found, as the level stops moving", "DD-r²SCAN": "not found, as the level stops moving", "HISS": "not found, as the level stops moving", "r²SCAN": "not found, as the level stops moving"}, "emitted_light_eV": {"HSE06": 1.78, "DD-r²SCAN": 2.02, "HISS": 2.29, "r²SCAN": 1.1}, "no_cross_section": "The curves give none."}, "agreement_between_methods": {"the_level_lies": {"in the gap's upper half": "HSE06 and HISS", "in the gap's lower half": "DD-r²SCAN and r²SCAN"}, "the_electron's_capture_is": {"not inverted": "HSE06, DD-r²SCAN, HISS and r²SCAN"}, "the_hole's_capture_is": {"inverted": "HSE06, DD-r²SCAN, HISS and r²SCAN"}, "range_of_λ_among_the_hybrids_as_percent_of_its_mean": 8}, "atoms_in_HSE06": {"orbital_that_takes_the_carrier": "By Löwdin's projections at x = 0.5 and one k-point, which can make like atoms differ, it has 49% on C1 (mostly p), 14% on O1 (mostly p), 9% on La1 (mostly d) and 6% on Hf2 (mostly d), and 1% on the half of the atoms that is furthest from the defect.", "bonds_and_near_distances_that_change_most_Å_from_-1_to_-2": ["O1–C1 1.622 → 2.766", "C1–La1 2.829 → 2.391", "Hf4–O1 2.484 → 2.124", "Hf3–O1 2.214 → 2.011", "O9–Zr1 2.438 → 2.298", "Hf2–C1 2.304 → 2.192"], "columns": "atom | place at x = 0, in Å from the defect's middle | move to x = 1, in Å | moments at x = 0 and 1, in μB | Bader charges likewise", "nearest_atoms": ["C1 | -0.78 -0.93 0.72 | 0.28 0.38 -0.16 | 0.00 0.54 | -1.07 -1.53", "La1 | 0.78 0.93 -0.72 | 0.04 0.04 0.01 | 0.00 0.13 | 2.16 2.11", "O1 | -1.91 -2.04 1.09 | -0.54 -0.42 -0.06 | 0.00 0.04 | -1.22 -1.38", "Zr1 | -1.88 -1.42 -1.01 | 0.02 0.01 0.16 | 0.00 0.05 | 2.52 2.59", "O2 | 1.70 2.77 -1.66 | 0.02 0.05 0.01 | 0.00 0.02 | -1.36 -1.35", "Hf1 | 1.12 -1.51 1.81 | 0.02 0.06 -0.06 | 0.00 0.04 | 2.67 2.66", "O3 | 2.26 -0.23 0.60 | 0.10 0.03 -0.03 | 0.00 0.00 | -1.39 -1.38", "Hf2 | -1.61 0.92 1.82 | 0.05 0.01 -0.04 | 0.00 0.07 | 2.65 2.64", "O4 | 0.11 1.91 1.30 | -0.02 0.14 -0.02 | 0.00 0.00 | -1.38 -1.36", "O5 | -0.39 -0.52 -2.20 | -0.01 -0.02 0.00 | 0.00 0.02 | -1.39 -1.39", "O6 | -1.13 2.01 -1.65 | 0.02 0.02 -0.02 | 0.00 0.00 | -1.35 -1.35", "O7 | 2.46 -0.20 -2.13 | 0.01 -0.01 -0.01 | 0.00 0.00 | -1.38 -1.38", "O8 | -0.26 -0.45 3.15 | -0.03 -0.03 -0.05 | 0.00 0.03 | -1.37 -1.38", "O9 | -3.24 -0.05 0.47 | 0.05 -0.04 0.01 | 0.00 0.01 | -1.37 -1.38", "Hf3 | -1.45 -4.11 1.74 | -0.07 0.00 -0.02 | 0.00 0.01 | 2.76 2.76", "Hf4 | -4.20 -1.35 1.75 | 0.03 -0.09 -0.01 | 0.00 0.00 | 2.75 2.77"]}, "curves_in_HSE06": {"columns": "x | Q in u½Å | the cell's energy in eV above its own minimum, of C_O–La_Zr(-1) | of C_O–La_Zr(-2). Brackets mark a point that the curve leaves out, as one charge's electrons are changing their state there or before it, and a dash one that wasn't obtained.", "points": ["-0.41 | -2.02 | 2.700 | (5.502)", "-0.34 | -1.66 | 1.462 | (4.265)", "-0.25 | -1.22 | 0.607 | (3.413)", "-0.23 | -1.10 | 0.464 | (3.270)", "0.00 | 0.00 | 0.000 | (2.776)", "0.17 | 0.81 | 0.093 | 2.259", "0.33 | 1.62 | 0.260 | 1.504", "0.50 | 2.43 | 0.423 | 0.855", "0.67 | 3.25 | 0.568 | 0.383", "0.83 | 4.06 | 0.715 | 0.097", "1.00 | 4.87 | 0.903 | 0.000", "1.20 | 5.85 | 1.244 | 0.142", "1.41 | 6.88 | 1.791 | 0.603", "1.63 | 7.92 | 2.582 | 1.404", "1.85 | 9.01 | 3.680 | 2.608"]}, "host_crystal": {"primitive_cell_Å": ["0.0000 5.0511 0.0000", "-0.0077 0.0000 5.0781", "5.2654 0.0000 -0.0080"], "supercell_matrix": [[-2, 1, -1], [1, -2, -1], [-1, -2, 1]], "nearest_image_Å": 12.5, "means_over_directions_in_r²SCAN": {"optical_permittivity": 4.88, "static_permittivity": 23.6, "mean_longitudinal_optical_phonon_meV": 83}, "masses_of_one_band_and_valley_in_HSE06": {"electron": {"density_of_states": 1.8, "harmonic_mean": 1.8}, "hole": {"density_of_states": 2.5, "harmonic_mean": 1.7}}}, "notes_on_the_results": {"notes_with_values_in_HSE06_unless_they_name_another_method": ["This C_O–La_Zr(-1) lies 0.82 eV above the lowest that was found at that charge, and so is metastable. The level between the two charges' lowest states is at 3.79 eV from the valence band's edge.", "At the other charge's structure C_O–La_Zr(-1) has a lower electronic state than the one whose values are given: by 0.18 eV in HSE06 (net spin 2 μB), 0.34 eV in DD-r²SCAN (net spin 2 μB), 0.29 eV in HISS (net spin 2 μB) and 0.24 eV in r²SCAN (net spin 0 μB).", "C_O–La_Zr(-2) is never the lowest charge (a negative U), by at least 0.04 eV: -1 and -3 are equal at 3.76 eV from the valence band's edge.", "In the search for starts this pair at -2 lay above its separated parts at every Fermi level, so there it isn't bound, and would last only while they can't move.", "In HSE06, DD-r²SCAN, HISS and r²SCAN the level stops moving along the line before it reaches the valence band. An excited state, which an extended curve may follow, or other motions could still take it there, so this doesn't show that holes are captured slowly.", "In HSE06, DD-r²SCAN, HISS and r²SCAN an atom moves by over 0.6 Å, so one straight vibration describes the change only roughly."]}, "run_times": ["HSE06 relaxation and search for lower electronic states in our DFT code, 4 runs (144 atoms): 30 to 56 s each on one H100.", "HSE06 in our DFT code: both charges' relaxations, the points of both curves, and the searches for lower electronic states (144 atoms): 284 s on one H100.", "HSE06 relaxation of the perfect supercell, and band edges in the primitive cell, in our DFT code (144 atoms): 24 s on one H200.", "HSE06 electron–phonon couplings with the band edges in our DFT code (144 atoms): 109 s on one H100.", "DD-r²SCAN in our DFT code: both charges' relaxations, the points of both curves, and the searches for lower electronic states (144 atoms): 341 s on one H100.", "DD-r²SCAN relaxation of the perfect supercell, and band edges in the primitive cell, in our DFT code (144 atoms): 24 s on one H200.", "HISS in our DFT code: both charges' relaxations, the points of both curves, and the searches for lower electronic states (144 atoms): 389 s on one H100.", "HISS relaxation of the perfect supercell, and band edges in the primitive cell, in our DFT code (144 atoms): 34 s on one H200.", "r²SCAN in our DFT code: both charges' relaxations, the points of both curves, and the searches for lower electronic states (144 atoms): 1,622 s on 32 vCPUs (AMD EPYC 9755).", "r²SCAN relaxation of the perfect supercell, and band edges in the primitive cell, in our DFT code (144 atoms): 17 s on 32 vCPUs (AMD EPYC)."]}